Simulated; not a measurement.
{"material": "amorphous SiO₂/largely crystalline HfO₂ with an oxide layer of 75% Nb and 25% Li", "family": "dipole layers between amorphous silica and largely crystalline hafnia", "design": {"dopant": "Li", "codopant": "Nb", "share": 75}, "added_cations_1e14_per_cm2": {"Li": 1.81, "Nb": 5.44}, "method": "Learned potentials made this structure. NEP89 quenched the two films, and PET-MAD relaxed them, and then, with every mass set to 25 u, melted the middle of the stack at 5000 K, held it at 3200 K for 4.5 ps, cooled it to 1400 K in 9 ps and then to 100 K, and relaxed it. r²SCAN at 500 eV (PAW, Γ point, dipole correction) then relaxed it for up to 12 steps, towards 0.12 eV/Å. Atoms tagged 0 stayed where the potentials put them, and those tagged 2 moved as one body. The undoped stacks' and crystalline oxides' values were calculated beforehand in the DFT code, with the same PAW files. A threshold shift is the vacuum step of a blank, which is the same stack with a layer of HfO₂, less this stack's.", "check_against_measurements": "This method missed its check: for six elements, differences between mean shifts were 0.32 V off, where 0.25 was allowed and predicting no change gives 0.44. That supports a large change's direction, and not its size. The other quantities are unchecked. No measured shift was compared for Li. No measured shift was compared for Nb.", "limits": "There is no silicon channel, gate metal or fixed charge, and the layer was put at the interface by hand. The potentials have no explicit long-range electrostatics. PET-MAD's energies favour large dipoles more than r²SCAN's do, so it probably exaggerates differences between layers. The slab's free faces can set its gap. The melt's height is fixed by an assumed volume for each oxide, which the added thickness mostly repeats.", "note": "This is one small glass. Its step scatters from glass to glass by 0.6 to 1.2 V, depending on the layer, so only the mean of many is a prediction. A state's shares are as the DFT code divides it among the atoms, and another division would give other shares.", "zero_of_the_shifts": "The blank only adds HfO₂ to HfO₂, which should shift nothing, yet its vacuum step lies 0.26 ± 0.05 V from that of the stack with no layer, for an unknown cause. So the zero of these shifts is unsure by about that much, and those from the blank were mostly more negative than the measured ones.", "threshold_shift_of_all_cells_V": {"mean": -0.38, "standard_error": 0.066, "cells": 128, "mean_from_the_stack_with_no_layer": -0.116}, "r2SCAN": {"vacuum_step_hafnia_less_silica_eV": -0.891, "slab_gap_eV": 3.812, "highest_filled_state_shares": {"O": 0.95, "Si": 0.0, "Hf": 0.04, "Nb": 0.0, "Li": 0.0}, "lowest_empty_state_shares": {"O": 0.32, "Si": 0.01, "Hf": 0.06, "Nb": 0.61, "Li": 0.0}, "threshold_shift_V": -0.659, "largest_force_left_eV_per_angstrom": 0.083, "dopants": {"Li": {"effective_coordination_number": 3.6, "oxygen_bond_angstrom": 1.98, "share_of_its_oxygens_on_Si": 0.43, "share_of_its_oxygens_on_Hf": 0.57}, "Nb": {"effective_coordination_number": 4.84, "oxygen_bond_angstrom": 1.932, "share_of_its_oxygens_on_Si": 0.21, "share_of_its_oxygens_on_Hf": 0.76}}, "Si_O_Si_bridges": 43, "oxygens_on_one_Si": 10, "O_O_bonds": 0}, "structure_from_the_learned_potentials": {"cell_angstrom": [10.5, 10.5, 29.0], "elements": "O O Si O O O O O O O Si O O O Si Si O O Si Si O O Si Si O O Si O Si Si O Si Si Si Si Si O Si Si O Si O Si O O O O O Si O O O O O O Si O O O O O O O Si O O Si O O O O O Hf O O Hf O O O O O Hf Hf Hf O Hf O O O O Hf O O O Hf O O Hf Hf O O O O O O O Hf O O O Hf Hf Hf O O O O O O O O Hf O O O Hf Hf Hf O Hf O Hf O O Hf O O O O Hf Hf Hf O O O O O Nb Nb O O Li O O O O O O Li O Nb Nb Nb Nb O O O O", "tags": "010111010010110100001001011111000111000000000101000011110111110111111000211212212211112222212211112211211212211121122121221121121222211211221221111111111111111111111111", "positions_angstrom": [[8.918, 8.432, 8.246], [3.607, 0.802, 11.809], [9.775, 1.052, 7.012], [7.337, 7.203, 11.562], [8.23, 10.133, 10.048], [5.825, 10.445, 10.816], [4.837, 8.443, 7.844], [9.067, 8.959, 12.79], [6.283, 1.078, 8.46], [0.777, 1.049, 6.425], [3.849, 7.061, 12.53], [5.702, 6.305, 5.415], [0.481, 9.703, 9.778], [5.18, 6.744, 9.883], [7.134, 6.383, 6.288], [3.666, 2.183, 12.68], [3.78, 4.45, 5.16], [2.109, 9.531, 5.3], [1.842, 8.138, 6.141], [5.511, 2.351, 7.814], [7.094, 7.888, 17.887], [2.535, 3.349, 7.114], [4.111, 5.93, 5.811], [7.94, 3.728, 10.261], [6.579, 3.515, 7.591], [8.376, 1.157, 13.333], [0.603, 0.858, 9.752], [2.795, 6.219, 11.57], [8.865, 7.539, 11.992], [9.444, 9.071, 9.628], [4.159, 5.885, 7.435], [8.142, 3.76, 7.313], [2.794, 3.078, 8.683], [9.92, 4.678, 12.524], [2.372, 4.681, 11.245], [6.948, 7.338, 16.329], [8.94, 2.442, 6.713], [2.239, 0.499, 5.998], [9.228, 8.556, 6.655], [8.087, 7.658, 5.886], [5.133, 6.892, 8.278], [8.111, 5.044, 6.288], [3.501, 2.99, 5.85], [4.367, 2.756, 8.883], [4.866, 2.257, 6.34], [0.102, 1.192, 11.283], [2.849, 6.98, 5.492], [6.727, 4.759, 10.592], [3.508, 9.333, 8.173], [3.264, 0.193, 7.279], [6.653, 6.576, 7.83], [2.259, 8.384, 7.71], [9.61, 7.782, 10.586], [0.973, 4.489, 12.078], [3.336, 3.513, 11.813], [4.285, 9.992, 11.129], [0.204, 7.961, 6.198], [2.336, 4.347, 9.632], [7.446, 2.179, 10.402], [3.459, 7.065, 14.088], [4.131, 8.603, 11.982], [9.791, 3.818, 13.908], [8.663, 4.085, 8.824], [6.967, 0.688, 9.925], [3.51, 9.739, 9.72], [9.043, 3.975, 11.392], [6.162, 6.194, 11.084], [1.848, 1.8, 9.271], [9.515, 6.24, 12.74], [9.102, 10.183, 6.403], [2.8, 1.732, 5.067], [9.939, 0.973, 8.632], [10.309, 8.024, 23.506], [3.344, 4.983, 17.735], [8.596, 4.996, 20.252], [6.809, 2.776, 23.508], [1.566, 5.195, 20.292], [1.562, 4.07, 23.88], [3.309, 1.301, 22.119], [4.928, 10.09, 17.095], [10.307, 9.276, 21.922], [3.309, 2.775, 23.506], [5.263, 1.199, 18.51], [10.25, 9.023, 19.789], [10.146, 2.262, 19.271], [5.524, 3.051, 15.133], [8.559, 1.631, 23.933], [3.309, 6.552, 22.121], [6.81, 6.551, 22.12], [8.557, 9.32, 23.88], [8.559, 5.439, 22.408], [6.977, 10.471, 18.299], [10.31, 6.554, 22.117], [1.558, 1.629, 23.931], [3.386, 4.418, 19.696], [5.113, 2.444, 13.333], [3.93, 10.196, 14.556], [10.423, 4.161, 19.73], [3.309, 8.025, 23.508], [5.059, 1.629, 23.932], [10.123, 7.741, 18.096], [5.632, 6.453, 16.067], [10.308, 1.302, 22.12], [0.073, 1.232, 14.396], [3.867, 4.302, 15.326], [5.06, 6.879, 23.932], [1.407, 1.122, 18.626], [6.808, 9.275, 21.924], [10.308, 4.026, 21.926], [4.608, 2.358, 16.841], [6.78, 8.992, 19.722], [1.987, 0.309, 14.85], [6.81, 8.024, 23.507], [1.699, 8.24, 19.32], [7.383, 3.654, 14.977], [5.055, 4.07, 23.881], [8.556, 4.071, 23.882], [8.938, 1.765, 16.507], [6.809, 1.302, 22.121], [4.774, 2.929, 19.568], [8.561, 6.879, 23.933], [5.059, 0.189, 22.408], [8.362, 6.519, 16.352], [3.317, 7.81, 17.334], [3.309, 4.025, 21.923], [6.599, 4.087, 19.803], [8.637, 1.1, 18.415], [1.558, 0.19, 22.405], [2.029, 3.082, 18.71], [5.059, 5.44, 22.408], [5.058, 9.319, 23.881], [8.558, 0.19, 22.408], [6.809, 4.024, 21.925], [5.051, 5.343, 20.32], [3.449, 9.165, 19.811], [1.557, 9.32, 23.879], [6.773, 8.618, 15.304], [7.011, 5.277, 18.311], [3.309, 9.274, 21.923], [10.309, 2.775, 23.508], [3.669, 6.327, 15.946], [1.558, 5.44, 22.408], [1.558, 6.879, 23.933], [5.033, 8.06, 19.77], [5.202, 6.145, 12.379], [2.58, 2.056, 13.881], [8.635, 10.389, 20.24], [5.558, 10.095, 15.447], [8.518, 6.419, 18.403], [1.227, 3.906, 15.894], [7.149, 2.406, 18.882], [1.142, 3.254, 14.075], [10.33, 10.371, 18.229], [1.308, 9.39, 16.113], [1.169, 9.849, 13.231], [3.298, 0.401, 18.751], [1.984, 1.468, 16.64], [8.491, 7.74, 19.957], [10.341, 5.352, 16.119], [9.94, 5.111, 18.062], [2.7, 3.366, 16.709], [8.713, 2.319, 14.747], [10.061, 0.142, 12.816], [1.414, 7.947, 17.233], [5.242, 0.049, 20.275], [1.373, 0.013, 20.347], [6.511, 1.189, 15.311], [1.453, 6.512, 16.116]]}, "structure_after_r2SCAN": {"cell_angstrom": [10.5, 10.5, 29.0], "elements": "O O Si O O O O O O O Si O O O Si Si O O Si Si O O Si Si O O Si O Si Si O Si Si Si Si Si O Si Si O Si O Si O O O O O Si O O O O O O Si O O O O O O O Si O O Si O O O O O Hf O O Hf O O O O O Hf Hf Hf O Hf O O O O Hf O O O Hf O O Hf Hf O O O O O O O Hf O O O Hf Hf Hf O O O O O O O O Hf O O O Hf Hf Hf O Hf O Hf O O Hf O O O O Hf Hf Hf O O O O O Nb Nb O O Li O O O O O O Li O Nb Nb Nb Nb O O O O", "tags": "010111010010110100001001011111000111000000000101000011110111110111111000211212212211112222212211112211211212211121122121221121121222211211221221111111111111111111111111", "positions_angstrom": [[8.918, 8.432, 8.246], [3.597, 0.806, 11.751], [9.775, 1.052, 7.012], [7.394, 7.169, 11.509], [8.239, 10.123, 10.044], [5.839, 10.447, 10.81], [4.837, 8.443, 7.844], [9.118, 8.927, 12.777], [6.283, 1.078, 8.46], [0.777, 1.049, 6.425], [3.889, 7.064, 12.477], [5.702, 6.305, 5.415], [0.486, 9.717, 9.78], [5.197, 6.738, 9.876], [7.134, 6.383, 6.288], [3.724, 2.194, 12.598], [3.78, 4.45, 5.16], [2.109, 9.531, 5.3], [1.842, 8.138, 6.141], [5.511, 2.351, 7.814], [7.237, 7.866, 17.736], [2.535, 3.349, 7.114], [4.111, 5.93, 5.811], [7.945, 3.721, 10.257], [6.579, 3.515, 7.591], [8.451, 1.138, 13.188], [0.618, 0.873, 9.736], [2.834, 6.218, 11.528], [8.912, 7.524, 11.968], [9.456, 9.07, 9.622], [4.159, 5.885, 7.435], [8.142, 3.76, 7.313], [2.794, 3.078, 8.683], [9.955, 4.673, 12.493], [2.392, 4.691, 11.198], [7.092, 7.336, 16.176], [8.94, 2.442, 6.713], [2.239, 0.499, 5.998], [9.228, 8.556, 6.655], [8.087, 7.658, 5.886], [5.133, 6.892, 8.278], [8.111, 5.044, 6.288], [3.501, 2.99, 5.85], [4.367, 2.756, 8.883], [4.866, 2.257, 6.34], [0.142, 1.248, 11.25], [2.849, 6.98, 5.492], [6.71, 4.726, 10.569], [3.508, 9.333, 8.173], [3.264, 0.193, 7.279], [6.653, 6.576, 7.83], [2.259, 8.384, 7.71], [9.656, 7.773, 10.562], [0.996, 4.488, 12.018], [3.364, 3.519, 11.741], [4.297, 9.994, 11.102], [0.204, 7.961, 6.198], [2.328, 4.363, 9.591], [7.473, 2.169, 10.392], [3.507, 7.094, 14.028], [4.175, 8.598, 11.928], [9.857, 3.788, 13.856], [8.663, 4.085, 8.824], [6.98, 0.686, 9.921], [3.506, 9.744, 9.708], [9.043, 3.99, 11.38], [6.195, 6.179, 11.058], [1.868, 1.794, 9.244], [9.562, 6.232, 12.724], [9.102, 10.183, 6.403], [2.8, 1.732, 5.067], [9.939, 0.973, 8.632], [10.484, 8.021, 23.323], [3.489, 4.963, 17.568], [8.769, 5.006, 20.063], [6.983, 2.773, 23.326], [1.733, 5.198, 20.115], [1.736, 4.066, 23.698], [3.484, 1.298, 21.936], [5.098, 10.07, 16.92], [10.482, 9.272, 21.74], [3.484, 2.772, 23.324], [5.424, 1.198, 18.334], [10.399, 9.009, 19.625], [10.289, 2.253, 19.119], [5.622, 3.057, 14.962], [8.734, 1.627, 23.75], [3.484, 6.549, 21.938], [6.985, 6.548, 21.938], [8.732, 9.316, 23.698], [8.734, 5.436, 22.225], [7.14, 10.454, 18.118], [10.484, 6.55, 21.934], [1.732, 1.625, 23.748], [3.55, 4.413, 19.52], [5.21, 2.422, 13.171], [4.063, 10.218, 14.406], [10.603, 4.151, 19.543], [3.484, 8.022, 23.325], [5.233, 1.626, 23.749], [10.269, 7.714, 17.956], [5.771, 6.457, 15.919], [10.483, 1.299, 21.937], [0.14, 1.183, 14.289], [3.995, 4.31, 15.17], [5.234, 6.876, 23.75], [1.546, 1.119, 18.454], [6.983, 9.271, 21.741], [10.483, 4.023, 21.743], [4.724, 2.325, 16.649], [6.925, 8.983, 19.547], [2.102, 0.266, 14.7], [6.985, 8.021, 23.325], [1.845, 8.227, 19.168], [7.468, 3.673, 14.828], [5.229, 4.067, 23.698], [8.73, 4.068, 23.7], [9.064, 1.77, 16.381], [6.984, 1.299, 21.938], [4.932, 2.932, 19.369], [8.736, 6.875, 23.75], [5.234, 0.186, 22.225], [8.506, 6.518, 16.196], [3.456, 7.826, 17.195], [3.483, 4.022, 21.74], [6.758, 4.08, 19.625], [8.784, 1.084, 18.278], [1.732, 0.186, 22.222], [2.155, 3.082, 18.554], [5.233, 5.436, 22.225], [5.233, 9.316, 23.698], [8.732, 0.187, 22.225], [6.983, 4.021, 21.742], [5.215, 5.336, 20.135], [3.594, 9.182, 19.62], [1.732, 9.316, 23.696], [6.92, 8.618, 15.154], [7.157, 5.252, 18.126], [3.484, 9.27, 21.74], [10.484, 2.772, 23.326], [3.813, 6.315, 15.849], [1.733, 5.436, 22.225], [1.732, 6.876, 23.75], [5.177, 8.072, 19.599], [5.245, 6.15, 12.357], [2.685, 2.081, 13.841], [8.792, 10.379, 20.075], [5.71, 10.102, 15.275], [8.668, 6.395, 18.253], [1.362, 3.889, 15.734], [7.294, 2.393, 18.712], [1.167, 3.167, 13.968], [10.479, 10.35, 18.069], [1.423, 9.358, 15.946], [1.268, 9.84, 13.083], [3.455, 0.428, 18.571], [2.093, 1.444, 16.488], [8.63, 7.722, 19.802], [10.464, 5.335, 15.954], [10.099, 5.098, 17.887], [2.827, 3.334, 16.537], [8.742, 2.283, 14.638], [10.124, 0.114, 12.737], [1.548, 7.929, 17.091], [5.401, 0.049, 20.087], [1.554, 0.003, 20.167], [6.681, 1.211, 15.16], [1.591, 6.472, 16.014]]}, "run_times": ["melt and quench of 2 cells with the learned potential PET-MAD, 64 runs (168 atoms): 2,368 to 6,025 s each on 4 vCPUs (AMD EPYC, Intel Xeon).", "r²SCAN relaxation, 128 runs (168 atoms): 86 to 1,017 s each on 16 vCPUs (AMD EPYC, Intel Xeon).", "HSE06 single point, 4 runs (168 atoms): 381 to 480 s each on 16 vCPUs (AMD EPYC)."]}